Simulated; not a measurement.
{"formula": "Nd2Fe12P7", "space_group": "P-6", "property": "orbital make-up of the electronic states", "method": {"name": "r²SCAN, with Löwdin's projections of the states", "program": "our DFT code", "known_error": "In our tests on 61 crystals, our DFT code and VASP agreed within 0.05 eV on a centre and 1 point on a share nine times in ten, but another choice of orbitals often changes a share by 10 to 60% of itself, and typically moves a centre by 0.1 eV, or by 0.3 for an early metal's d and 0.7 for a metal's p."}, "notes": ["Our DFT code projects the states on free atoms' orbitals, made orthogonal by Löwdin's method, and our own script averages over energy, so counts and shares are approximate.", "A shell's centre is the mean energy of the middle 80% of its filled states, over all its element's atoms, and its marks are the means around their 10% and 90% points. Its count includes its share of the bonds, so a formally empty shell has one too.", "Energies are from the Fermi level, and states are counted down to −12 eV, or −17 for Nd 5d and P 3p. A shell may have gaps between its marks, so its centre is a mean and needn't be a level. Weight in a distant band can pull a mark far out, and the centre too.", "Densities of states are of both spins, and are converged to about 5%, except beside narrow peaks and in dips. Those at the Fermi level are averaged over about 0.1 eV, so beside a steep edge they take in its tail.", "The rest of the states lies in shells that aren't named, such as most elements' outer s, or in no orbital, as between the atoms. Most metals' empty p shells aren't projected on, so their neighbours' counts and shares take in part of that weight.", "The d shell of Nd is wide enough to take in part of the neighbours' states, so its weight in the filled states and at the Fermi level can be too high.", "The remaining notes are on the crystal's structure and ground state.", "Nd is calculated as trivalent, with its 4f electrons held in the core, so their moment and levels are left out. Its PAW file is pslibrary's, regenerated with an added f projector that was set by agreement with VASP.", "r²SCAN puts the magnetic metals Cr, Fe and Co too low in energy beside many of their compounds, so one that has been made can seem unstable, most of all where that element is among its competing phases.", "r²SCAN can give a metal moments that are too large, or that the real one lacks, and can choose the wrong order."], "caution": "The crystal's structure or ground state is in some doubt; see the notes after the results.", "structure": {"cell": {"a": 9.393, "c": 3.624}, "sites": [["Nd", "1a", 0, 0, 0], ["Nd", "1d", "1/3", "2/3", 0.5], ["Fe", "3j", 0.0919, 0.3791, 0], ["Fe", "3j", 0.3982, 0.2207, 0], ["Fe", "3k", 0.0618, 0.7703, 0.5], ["Fe", "3k", 0.548, 0.1163, 0.5], ["P", "1e", "2/3", "1/3", 0], ["P", "3j", 0.071, 0.621, 0], ["P", "3k", 0.2671, 0.059, 0.5]], "relaxed_in": "r²SCAN", "starting_structure": "a measured one from the Crystallography Open Database"}, "values": {"filled_shells": {"Nd 5d": {"electrons_per_atom": 2.7, "centre_eV": -3.4, "lower_mark_eV": null, "upper_mark_eV": -0.7}, "Fe 3d": {"electrons_per_atom": 6.8, "centre_eV": -2.81, "lower_mark_eV": -5.2, "upper_mark_eV": -0.8}, "P 3p": {"electrons_per_atom": 3.9, "centre_eV": -5.14, "lower_mark_eV": -7.1, "upper_mark_eV": -2.1}}, "states_at_the_fermi_level_per_eV_per_atom": 0.51, "mean_states_per_eV_per_atom_in_ranges_from_the_fermi_level": {"−1.5 to 0 eV": 0.71, "−0.3 to 0 eV": 0.49, "0 to 0.3 eV": 0.64, "0 to 1.5 eV": 0.83}, "shares_at_the_fermi_level_percent": {"Fe 3d": 79, "P 3p": 9, "Nd 5d": 6, "the rest": 7}, "states_at_the_fermi_level_per_eV_per_atom_of_its_element": {"Nd 5d": 0.33, "Fe 3d": 0.69, "P 3p": 0.13}}, "ground_state": {"method": "r²SCAN", "program": "our DFT code", "energy_above_hull_meV_per_atom": 69, "magnetic_order_without_4f_moments": "antiferromagnetic", "kind_of_order_is_decided_in_this_method": false}, "notes_on_the_results": {"notes": ["Part of Nd 5d lies far down, among the s bands, which pull its lower mark down to −9.5 eV, so that isn't given as a value.", "Within 1.5 eV of the Fermi level the density of states, per eV and atom and averaged over about 0.1 eV, is highest (1.04) at +0.70 eV. Within 1.5 eV of the Fermi level it is lowest (0.45) at −0.15 eV.", "The remaining notes are on the crystal's structure and ground state.", "An atom of Fe has a shortest bond of 2.46 Å, against 2.31 in the starting structure. So it may have ended in a higher spin state than the real crystal's, and then the structure, moments and gap aren't the real one's.", "The magnetic order is undecided, since the lowest states are too close to rank with confidence.", "A non-collinear magnetic order, of which none was calculated, is likely to be lower.", "In its magnetic order, a distortion strains the crystal by up to 0.4% and shifts atoms by up to 0.09 Å, which is averaged out in the structure that is given."]}, "run_times": {"this_property": ["Our DFT code, r²SCAN single point with density of states (42 atoms, 120 k-points, 504-point k-mesh for the density of states, spin-polarised): 19 min on 16 vCPUs (AMD EPYC)."]}}